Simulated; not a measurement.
{"material": "amorphous Hf₀.₈Al₀.₂O₁.₉ on monolayer WSe₂", "family": "amorphous insulators on monolayer channels", "design": {"channel": "WSe2", "host": "Hf", "guest": "Al", "share": 0.2, "nitrogen": 0}, "what": "band alignment of amorphous Hf₀.₈Al₀.₂O₁.₉ and monolayer WSe₂, as the mean of 16 stacks", "method": "A stack is periodic, with one perfect trigonal prismatic sheet of 12 formula units between the two faces of a film of the insulator. The film was melted and quenched alone by the learned potential PET-MAD, with every mass set to 25 u, and four hydrogens on each face, which extra anions balance (two H₂O in an oxide). Restraints kept it within 21 Å, the anions apart, and each hydrogen on an anion near its face. That potential, with D3's dispersion, laid the sheet on the film and set the stack's height. Then r²SCAN+rVV10 relaxed its atoms for up to about eight steps at Γ, and r²SCAN at one other k-point lined up the sheet and the film's middle by the potentials at their atoms. The insulator's edges are medians over 6 cells of the glass alone, which PET-MAD quenched and r²SCAN relaxed. They are from PBE0 with 1/ε∞ of exact exchange, in one snapshot of PET-MAD's zero-point and 300 K vibrations. The sheet is cut from the 2H crystal, as r²SCAN+rVV10 relaxes that. Its edges are the free sheet's in HSE06, each moved as spin–orbit coupling moves r²SCAN's. The code is our DFT code, but for the crystal, the spin–orbit shifts and the glass's ε∞, which are VASP's. The optical permittivity is from r²SCAN in VASP.", "check_against_measurements": {"summary": "This method failed its check, against 20 barriers for holes by photoemission on MoS₂ and WS₂ of one or more layers. A change of insulator was 1.31 eV off (root mean square), where 0.5 was allowed and predicting no change gives 1.28. The values were 1.0 eV off, and the worst, one each of TiO₂ and ZnO, 2.5 eV. Three changes of channel on silica were 0.95 eV off, against 0.57. Six conduction edges by internal photoemission were from 0.4 eV too low to 1.4 eV too high. These figures are from before hydrogen was tethered to the anions in the melt. The channel's gap, which the barrier for electrons subtracts, is unchecked, as are the density, the permittivity and the bonds.", "properties": {}}, "caveats": ["The barriers rest on the dipoles of the film's faces, which the potential and the assumed amount of hydrogen set, and the standard errors leave that out. The potential feels no long-range field, and nothing keeps a film unpolarised. So a stack's barriers are for the film's middle, between faces whose own can differ by 2 eV. An insulator that is grown on a sheet may meet it quite differently, and its screening of the sheet's gap isn't included.", "A stack has a gap if r²SCAN gives it over 0.3 eV at its one k-point. The others are averaged in, and the mean is unsound if they are the majority.", "By our own rule, a cell is partly crystallised if its cations' strongest Bragg peak is over half a perfect crystal's. Glassy ones have 0.15 to 0.4 of it, and some lie between.", "The hybrid's gaps of these glasses can miss those of real films by about 2 eV either way. Silica's is 9.9 eV against a measured 8.9 (Afanas'ev and Stesmans, 2000).", "The quick quench leaves defects in some films, such as molecules of water, or silicon with under four anions."], "percent_of_stacks_with_a_gap": 100.0, "channel_gap_ev": 1.763, "values": {"electron_barrier_ev": 1.504, "hole_barrier_ev": 3.123, "insulator_gap_ev": 6.39, "density_g_cm3": 7.823, "optical_permittivity": 3.777}, "standard_errors_of_sampling": {"electron_barrier_ev": 0.123, "hole_barrier_ev": 0.128, "insulator_gap_ev": 0.086, "density_g_cm3": 0.069, "optical_permittivity": 0.037}, "standard_deviation_between_stacks_ev": 0.463, "with_the_glass_edges_from": {"r2scan": {"electron_barrier_ev": 0.744, "hole_barrier_ev": 2.094}, "hse06": {"electron_barrier_ev": 1.12, "hole_barrier_ev": 2.817}, "dielectric_dependent_pbe0_at_rest": {"electron_barrier_ev": 1.533, "hole_barrier_ev": 3.282}}, "partly_crystallised_but_counted_with_the_rest": {"stacks": "0 of 16", "cells_of_the_glass": "0 of 6"}, "estimate_for_four_sheets": {"how": "No such stack was calculated. Four free sheets' edges are placed by the potentials at their outermost sheet's atoms, in the monolayer's line-up. They are from a 6×6 k-mesh, which can widen the gap by about 0.1 eV.", "electron_barrier_ev": 1.62, "hole_barrier_ev": 3.18, "channel_gap_ev": 1.59}, "definitions": "The barrier for holes is the channel's valence edge less the insulator's, and that for electrons is the insulator's conduction edge less the channel's. By our own rule, the glass's valence edge passes over one filled level for every 20 anions, which in oxides usually puts it 0.2 to 0.7 eV under the highest, and with nitrogen can put it further. Its conduction edge passes over up to as many empty levels that are spread over fewer than ten atoms.", "run_times": ["r²SCAN and HSE06 on the channel in our DFT code, 2 runs (3 to 12 atoms): 24 to 45 s each on 16 vCPUs (AMD EPYC, Intel Xeon).", "melt, quench and vibrations of the glass with PET-MAD, 6 runs (116 atoms): 1,861 to 2,797 s each on 4 vCPUs (AMD EPYC).", "r²SCAN relaxation of the glass in our DFT code, 6 runs (116 atoms): 190 to 754 s each on 16 vCPUs (AMD EPYC, Intel Xeon).", "levels of the glass in our DFT code, once with HSE06 and twice with dielectric-dependent PBE0, 6 runs (116 atoms): 586 to 992 s each on 16 vCPUs (AMD EPYC, Intel Xeon).", "melt and quench of the film with PET-MAD, 16 runs (128 atoms): 2,129 to 2,770 s each on 4 vCPUs (AMD EPYC).", "relaxation of the sheet on the film with PET-MAD and D3, 16 runs (164 atoms): 267 to 908 s each on 4 vCPUs (AMD EPYC, Intel Xeon).", "r²SCAN+rVV10 relaxation of the stack in our DFT code, 16 runs (164 atoms): 98 to 241 s each on 16 vCPUs (AMD EPYC, Intel Xeon)."]}